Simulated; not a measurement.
{"formula": "Rh5PdAl6", "space_group": "Immm", "property": "electric field gradients and quadrupole couplings", "method": {"name": "r²SCAN", "program": "dft", "known_error": "In our tests on 74 crystals, 83 quadrupole couplings of various elements lay typically 10% from the measured ones, and within 25% four times in five, though small ones can be far off."}, "notes": ["The gradients are for atoms at rest. Vzz is the tensor's principal value of largest size. A coupling is the size of eQVzz/h, for the isotope's tabulated quadrupole moment Q (Stone, IAEA, INDC(NDS)-0833, 2021). A site's number counts its element's sites in the structure's order."], "caution": "Some of these results are doubtful; see the notes after them.", "values": {"sites": {"Rh1": {"Vzz_1e21_V_per_m2": 1.45, "asymmetry": 0.24}, "Rh2": {"Vzz_1e21_V_per_m2": -1.91, "asymmetry": 0.09}, "Rh3": {"Vzz_1e21_V_per_m2": null}, "Pd": {"Vzz_1e21_V_per_m2": null}, "Al1": {"Vzz_1e21_V_per_m2": -0.53, "asymmetry": 0.62, "Vzz_axis": "along c", "isotope": "27Al", "quadrupole_coupling_size_MHz": 1.88, "highest_NQR_line_MHz": 0.53}, "Al2": {"Vzz_1e21_V_per_m2": 0.41, "asymmetry": 0.32, "Vzz_axis": "along its bonds to Pd and Rh", "isotope": "27Al", "quadrupole_coupling_size_MHz": 1.45, "highest_NQR_line_MHz": 0.427}}}, "structure": {"cell": {"a": 4.245, "b": 5.935, "c": 12.747}, "sites": [["Rh", "2a", 0, 0, 0], ["Rh", "4i", 0, 0, 0.3332], ["Rh", "4j", 0.5, 0, 0.1649], ["Pd", "2d", 0.5, 0, 0.5], ["Al", "4h", 0, 0.2532, 0.5], ["Al", "8l", 0, 0.2482, 0.1685]], "relaxed_in": "r²SCAN", "starting_structure": "a calculated one from the Alexandria database"}, "ground_state": {"method": "r²SCAN", "program": "dft", "energy_above_hull_meV_per_atom": 32, "magnetic_order": "none"}, "notes_on_the_results": {"notes": ["In 10²¹ V/m², Vzz comes out as +0.25 (asymmetry 0.51) at Rh3 and +0.34 (asymmetry 0.36) at Pd. That isn't given as a value, since it changes much with the k-points.", "At Al2, a coarser mesh of k-points changes the gradient by 5%.", "By Löwdin's projections, Al1's p orbital along the axis of Vzz holds 0.74 electrons, and the two across it 0.73 each on average; Al2's p orbital along the axis of Vzz holds 0.72 electrons, and the two across it 0.73 each on average. These counts move charge from anions to cations, so they compare only between sites with like neighbours, and to about 0.03 electron. In our tests an imbalance of under 0.2 electron followed the gradient poorly.", "At Rh1 and Rh2, a coarser mesh of k-points may change the gradient by up to a quarter, or by 0.04 × 10²¹ V/m² where it is small."]}, "run_times": {"this_property": ["r²SCAN single point with electric field gradients (12 atoms, 1,125 k-points): 12 s on 16 vCPUs (AMD EPYC).", "r²SCAN single point with electric field gradients (12 atoms, 540 k-points): 26 s on 4 vCPUs (AMD EPYC).", "r²SCAN single point (12 atoms, 540 k-points): 40 s on 4 vCPUs (AMD EPYC).", "Together these used 7.6 vCPU-minutes."]}}